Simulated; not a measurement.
{"formula": "Ba2InSbO6", "space_group": "Fm-3m", "property": "point defect", "of": {"defect": "Ho on In's site"}, "method": {"name": "HSE06 supercell at one k-point, with the atoms held where r²SCAN left them after a search in PBEsol, and corrected for its size, with the 4f electrons of Ho held in the core, as many as Ho³⁺ has", "program": "VASP 6.6.1, with our DFT code for the band gap and the permittivities, and pydefect 0.10.1 for the correction", "known_error": "This sort of defect wasn't checked systematically, but donors' levels deeper than 0.1 eV were 0.3 eV from measured ones on average, and anion vacancies' 0.5 eV; any level at which the 4f shell of Ho gains or loses an electron is missing, and so is any charge that needs one."}, "notes": ["An electron that might trap itself beside it wasn't sought.", "The remaining notes are on the crystal's structure and ground state.", "The gap of an oxide of Zn, Cd, In or tetravalent Sn in r²SCAN is often half the real one."], "caution": "Some of these results are doubtful; see the notes after them.", "structure": {"cell": {"a": 8.291}, "sites": [["Ba", "8c", 0.25, 0.25, 0.25], ["In", "4a", 0, 0, 0], ["Sb", "4b", 0.5, 0.5, 0.5], ["O", "24e", 0.26, 0, 0]], "relaxed_in": "r²SCAN", "starting_structure": "a calculated one from the Materials Cloud three-dimensional crystals database, as copied in the data set Massive Atomic Diversity"}, "values": {"stable_charges": null, "transition_levels": null}, "ground_state": {"method": "r²SCAN", "program": "our DFT code", "energy_above_hull_meV_per_atom": 0, "magnetic_order": "none"}, "notes_on_the_results": {"notes": ["Charges from +2 to −2 were calculated, in a supercell of 60 atoms whose images lie 10.2 Å apart. There, at one mean-value k-point, away from Γ, VASP relaxed 16 defect structures with PBEsol, and then, with r²SCAN, the best at each charge that the defect held. A relaxation stops, often at its first step in the second functional, once it is predicted to gain under 4 meV more in the first or 8 meV in the second, and that gain is counted. One that runs out of steps may have up to 50 meV left. The size correction (after Kumagai and Oba) uses a static permittivity of 18.2.", "VASP then ran HSE06 on two of the defect's structures and on the perfect cell, with the atoms held. Those are the states that were stable in r²SCAN or might become so, and the hybrid hasn't tested any other charge. The valence-band top is the perfect cell's highest level, moved by r²SCAN's step from its k-point to the true top, and the gap of 2.6 eV is HSE06's by our DFT code. These values leave out spin–orbit coupling, which hardly changes the ground state's gap.", "Its levels in HSE06 aren't settled, since the study in r²SCAN, with self-interaction taken out, traps a hole on it, and the hybrid binds it less than that study does, and by under 0.6 eV if at all, on a structure from that study.", "Counting from the valence-band top, the study from r²SCAN's energies, in the same gap, has (+1/0) at 0.31 eV. That study's energy at a charge of +1 isn't plain r²SCAN's, whose self-interaction tends to spread a carrier. The trapped hole's energy is taken from its orbital, as calculated in the same structure without that carrier. Not all of that study's levels are settled.", "These further numbers aren't settled. By HSE06's own states, at +1 and 0, (+1/0) lies 0.05 eV above the valence-band top."]}, "run_times": {"this_property": ["Our DFT code, HSE06 single point (10 atoms, 4×4×4 k-mesh): 19 s on 16 vCPUs (AMD EPYC).", "Our DFT code, r²SCAN single point with band energies (10 atoms, 5×5×5 k-mesh, bands at 4 k-points): 6 s on 4 vCPUs (AMD EPYC).", "Our DFT code, r²SCAN DFPT Γ-point phonons, permittivity and Born charges with their ground state (10 atoms, 5×5×5 k-mesh, further k-points of its own for the field's response): 25 s on 16 vCPUs (AMD EPYC).", "pydefect, finite-size charge corrections, 17 runs: 1 to 3 s each on 4 vCPUs (AMD EPYC), summing to 36 s.", "Its runs, timed or not, include those on the perfect crystal, and the semilocal search for the defect's structures."]}}